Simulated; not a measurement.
{"formula": "Sr2CrO4", "space_group": "I4/mmm", "property": "magnetocrystalline anisotropy and orbital moments", "method": {"name": "r²SCAN with spin–orbit coupling, by second variation with a local stand-in for r²SCAN's exchange–correlation kernel in the spins' response", "program": "dft", "known_error": "On insulators with first-row d³ or high-spin d⁵ ions in our tests, it missed the measured anisotropy by up to 0.35 meV per magnetic atom."}, "notes": ["The finest k-mesh has 2,400 points, with 107 empty bands and a smearing of 0.1 eV.", "In the calculated order, spins are opposed in all of the Cr–Cr pairs at 3.84 Å and in none at 5.43 Å. The real crystal's pattern can be another.", "An element's sites are numbered as they come in the structure.", "The remaining notes are on the crystal's structure and ground state.", "A real form can lie above another if it is made at high pressure or temperature. DFT can also misrank two forms, as r²SCAN puts rutile above anatase, and hcp Co above bcc.", "r²SCAN+U can choose the wrong magnetic order, or give one to a crystal that really has none."], "caution": "Some of these results are doubtful; see the notes after them.", "structure": {"cell": {"a": 3.838, "c": 12.405}, "sites": [["Sr", "4e", 0, 0, 0.3574], ["Cr", "2a", 0, 0, 0], ["O", "4c", 0, 0.5, 0], ["O", "4e", 0, 0, 0.1553]], "relaxed_in": "r²SCAN+U (U = 1 eV on Cr)", "starting_structure": "a calculated one from the Materials Project"}, "values": {"anisotropy_constant_MJ_per_m3": null}, "ground_state": {"method": "r²SCAN+U", "program": "dft", "energy_above_hull_meV_per_atom": 8, "magnetic_order": "antiferromagnetic"}, "notes_on_the_results": {"notes": ["None of the figures below is given as a value, since r²SCAN loses the gap that the crystal has in its ground state.", "Spin–orbit coupling is added to the collinear state by second variation. In r²SCAN the spin moments within atomic spheres are Cr ±1.69, O2 ±0.03 μB. This calculation leaves out the U, so its moments and gap differ from the ground state's.", "The easiest direction comes out as c. Spins along [1 −1 0] cost 0.42 meV per magnetic atom more, and along [110], the hardest, 0.42. The barrier between the first two is K = 0.74 MJ/m³, to within about 0.40 from the k-points and their smearing. The order has less symmetry than the crystal, and this is for the domain whose spins are reversed by the shortest step along [111] and kept by that along [1 −1 1].", "Orbital moments within atomic spheres, in second variation, with the spins along c and then along [1 −1 0], and positive where parallel to the atom's spin: Cr −0.102 and −0.050; O2 0.009 and 0.000 μB.", "The remaining notes are on the crystal's structure and ground state.", "The crystal lies 8 meV per atom above another structure of this formula, a measured one (COD 1539958) in space group Pna2_1.", "In our tests on oxides of tetravalent or pentavalent Cr, so narrow a gap in r²SCAN with a U was typically a quarter of HSE06's. So it may be several times too narrow, though the only one that we could set against measurement was too wide."]}, "run_times": {"this_property": ["r²SCAN single point with force-theorem magnetic anisotropy (14 atoms, 90 k-points, spin-polarised): 30 s on 4 vCPUs (AMD EPYC).", "r²SCAN single point with force-theorem magnetic anisotropy, 2 runs (14 atoms, 300 k-points, spin-polarised): 57 s and 2.9 min (2,400-point k-mesh for the non-self-consistent bands) on 16 vCPUs (AMD EPYC).", "pymatgen, Ewald sums of magnetic dipoles: 2 s on 4 vCPUs (AMD EPYC).", "Together these used 63 vCPU-minutes."]}}